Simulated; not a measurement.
{"formula": "NiSeCl", "space_group": "Pmmn", "property": "magnetic ordering temperature, exchange couplings and magnons", "method": {"name": "r²SCAN linear response, with a classical Monte Carlo", "program": "The DFT code and UppASD 6.0.2"}, "notes": ["These values belong to the calculated collinear order, which may well not be the real one, and another order would have others.", "The spins are turned slightly, with all the electrons free to relax, and the energy is mapped on E = −Σ J e·e over pairs of unit vectors, so a positive J favours parallel spins.", "The model leaves out anisotropy, which can hold a collinear order against a small gain.", "The Curie–Weiss temperature is much rougher than an ordering temperature, and can have the wrong sign where couplings compete.", "A coupling's neighbours are the number of such pairs that an atom of its first site has, on average.", "The remaining notes are on the crystal's structure and ground state.", "Without a U, r²SCAN+rVV10 can turn an insulating oxide or halide with moments into a metal.", "r²SCAN+rVV10 can give a metal moments that are too large, or that the real one lacks, and can choose the wrong order."], "caution": "Some of these results are doubtful; see the notes after them.", "values": {"neel_temperature_K": null, "mean_field_temperature_K": null, "curie_weiss_temperature_K": -141, "model_keeps_the_order": false, "magnon_bandwidth_meV": null, "mean_spins_with_what_they_induce_μB": {"Ni": 0.42}, "chief_couplings": [{"pair": "Ni–Ni", "distance_Å": 3.31, "neighbours": 2, "spins": "opposed", "J_meV": -1.9}, {"pair": "Ni–Ni", "distance_Å": 3.56, "neighbours": 2, "spins": "opposed", "J_meV": -4.0}, {"pair": "Ni–Ni", "distance_Å": 3.56, "neighbours": 2, "spins": "parallel", "J_meV": -1.3}, {"pair": "Ni–Ni", "distance_Å": 5.08, "neighbours": 2, "spins": "opposed", "J_meV": -26.4}, {"pair": "Ni–Ni", "distance_Å": 6.06, "neighbours": 2, "spins": "parallel", "J_meV": -1.6}, {"pair": "Ni–Ni", "distance_Å": 6.06, "neighbours": 2, "spins": "parallel", "J_meV": -1.2}, {"pair": "Ni–Ni", "distance_Å": 6.62, "neighbours": 2, "spins": "parallel", "J_meV": 4.6}, {"pair": "Ni–Ni", "distance_Å": 6.84, "neighbours": 2, "spins": "parallel", "J_meV": 2.9}, {"pair": "Ni–Ni", "distance_Å": 10.16, "neighbours": 2, "spins": "parallel", "J_meV": 5.4}]}, "structure": {"origin_choice": 2, "cell": {"a": 3.309, "b": 5.08, "c": 6.843}, "sites": [["Ni", "2a", 0.25, 0.25, 0.1359], ["Se", "2b", 0.25, 0.75, 0.104], ["Cl", "2b", 0.25, 0.75, 0.6385]], "relaxed_in": "r²SCAN+rVV10", "starting_structure": "a calculated one, made by putting other elements into a structure from the Materials Project or the Crystallography Open Database and relaxing it with the learned potential PET-OMat"}, "ground_state": {"method": "r²SCAN+rVV10", "program": "dft", "energy_above_hull_meV_per_atom": 117, "magnetic_order": "antiferromagnetic"}, "notes_on_the_results": {"notes": ["The state that began with all its spins parallel has lost its moments, and lies 19 meV per spin above this order in r²SCAN+rVV10, which is far less than parallel spins do in the model. So its spins don't follow the model, and none of these values can be relied on.", "An oxide or a halide without a gap is often a false metal, whose couplings can be far from the real crystal's.", "In this calculation it is a metal.", "All of one atom's couplings add up to: Ni +81.2 meV. In such a sum each counts as positive where it favours this order. The model fades them out between 12 and 24 Å, and each sum is of the faded ones, though the chief couplings are given whole. Pairs that the crystal's symmetry relates have different couplings in this order, which no Heisenberg model on a rigid lattice would give. The couplings are therefore averaged, and then add up to: Ni +70.4 meV. In the model, parallel spins lie 53 meV per spin above this order, with the structure held.", "Cooled in UppASD, the model ends in a spiral or canted state, 7.3 meV per spin below this order. That gain is 17.1% of the cooled state's energy. In that state the Ni–Ni pairs at 3.31 Å that are opposed in this order have a mean cosine of +1.00, and the Ni–Ni pairs at 6.06 Å that are parallel in this order have a mean cosine of −0.97. That is for the averaged couplings. With those that were calculated, a small turn lowers this order's energy.", "In a classical Monte Carlo (UppASD) the cooled state orders at 207 K, against 322 K in mean field. Since that state isn't the collinear order that was calculated, neither of its temperatures is given as a value. Couplings from small turns may not hold so far from the calculated order, so they suggest only that turning some spins would lower it. Moments this small change their size as they turn, which the model leaves out, so the temperatures may be wrong by a factor of two or more.", "The response is on a k-mesh of 384 points, with a smearing of 0.1 eV.", "A metal's distant couplings converge slowly. In our test on 142 metals of up to 16 atoms, by the force theorem, a k-mesh 1.5 times as fine, with the couplings faded out by 36 Å, changed the mean-field temperature by a median 1%. It changed those stiffnesses and magnon speeds that we would give as values by a median 3%, and one in ten by over 14%, and it reversed the order's stability against small turns in 9 of the metals."]}, "run_times": {"this_property": ["r²SCAN single point (12 atoms, 60 k-points, spin-polarised, light settings): 23 s on 4 vCPUs (Intel Xeon).", "r²SCAN single point with exchange couplings (12 atoms, 384 k-points, spin-polarised): 3.5 min on 16 vCPUs (Intel Xeon).", "UppASD, classical Heisenberg Monte Carlo temperature scan with the model's ground state (4 spins and 2,016 couplings per cell, supercells of some thousands of spins): 7.6 min on 2 vCPUs (AMD EPYC).", "Together these used 72 vCPU-minutes."]}}